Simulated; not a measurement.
{"formula": "UFe2Al10", "space_group": "Cmcm", "property": "Bader charges", "method": {"name": "r²SCAN, with Bader's analysis of the density", "program": "our DFT code", "known_error": "In our tests on over 100 crystals, our DFT code's and VASP's mean charges of an element differed by 0.01 e in the median, and by about 0.3 e at most, in perchlorates, where our DFT code's match a calculation with all the electrons."}, "notes": ["Sites are numbered by element in the order of the structure's list, and are given only where an element's atoms differ by 0.05 e or more.", "A range is over the atoms of one site, which the magnetic order or its distortion makes unlike.", "A Bader charge is not an oxidation state: in a salt it's usually smaller, and in an alloy it also counts how the atoms share the space.", "Our own script averages the atoms' charges, and gives any maximum of the density on a bond between two like atoms of a non-metal or metalloid to those atoms.", "Electrons between the atoms, as in an electride, count as an atom's unless the density has a maximum there.", "The values leave out spin–orbit coupling.", "The remaining notes are on the crystal's structure and ground state.", "A partly filled 5f shell has several states in r²SCAN, and a calculation can end in one that is up to 0.1 eV per atom above the lowest, with another gap and another ranking of the magnetic orders. In our tests, r²SCAN's volumes for metals with moments on uranium ran from 4% too small to 7% too large.", "Spin–orbit coupling, which is left out, splits the 5f bands of uranium, and DFT can miss strong correlation in them, so the real states at the Fermi level may be quite different.", "r²SCAN can give a metal moments that are too large, or that the real one lacks, and can choose the wrong order."], "caution": "The crystal's structure or ground state is in some doubt; see the notes after the results.", "values": {"mean_charges_e": {"U": 1.1, "Fe": -3.51, "Al": 0.59}, "charges_of_unlike_sites_e": {"Fe": {"from": -3.66, "to": -3.35}, "Al1": 0.8, "Al2": 0.54, "Al3": 0.52, "Al4": {"from": 0.33, "to": 0.4}, "Al5": 0.72}, "mean_basin_volumes_Å3": {"U": 22.0, "Fe": 25.9, "Al": 12.6}}, "structure": {"cell": {"a": 8.839, "b": 10.152, "c": 8.894}, "sites": [["U", "4c", 0, 0.1204, 0.25], ["Fe", "8d", 0.25, 0.25, 0], ["Al", "8e", 0.2261, 0, 0], ["Al", "8f", 0, 0.1597, 0.5975], ["Al", "8f", 0, 0.3753, 0.0512], ["Al", "8g", 0.1511, 0.6286, 0.25], ["Al", "8g", 0.2294, 0.3608, 0.25]], "relaxed_in": "r²SCAN", "starting_structure": "a calculated one from the Materials Project"}, "ground_state": {"method": "r²SCAN", "program": "our DFT code", "energy_above_hull_meV_per_atom": 0, "magnetic_order": "antiferromagnetic", "kind_of_order_is_decided_in_this_method": false}, "notes_on_the_results": {"notes": ["The remaining notes are on the crystal's structure and ground state.", "The ground state's moments on uranium are the spins alone, without the orbital moments that spin–orbit coupling brings. The real moments on uranium, and their order, may be quite different, and in many such metals they vanish.", "The magnetic order is undecided, since a last start reached a state below the one that is given, and no other orders were tried there.", "Relaxed from the opposed order's symmetrised structure and larger moments, the crystal reaches a state with opposed spins that lies 9.6 meV per magnetic atom below the state that is given. So it would distort, and the values are the undistorted crystal's.", "In its magnetic order, a distortion strains the crystal by up to 0.3% and shifts atoms by up to 0.02 Å, which is averaged out in the structure that is given.", "A further run with spin–orbit coupling ended with markedly other moments than the ground state's, which may or may not be the coupling's doing."]}, "run_times": {"this_property": ["Our DFT code, r²SCAN single point with Bader charges (52 atoms, 128 k-points, spin-polarised): 24 min on 16 vCPUs (AMD EPYC)."]}}